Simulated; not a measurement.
{"formula": "Ba4P2O", "space_group": "Cmce", "property": "surface energy and band edges", "of": {"face": "(1 1 0)", "termination": "half a plane of O, with P at 0.88 Å beneath it as cut"}, "method": {"name": "r²SCAN+rVV10 on a slab, with HSE06 for the band edges that are marked so", "program": "dft", "known_error": "In our tests on ten faces, ionisation energies were on average 0.4 eV off in HSE06 and 0.8 in r²SCAN, and up to 1.1 and 1.7 too low (MgO), and seven faces' affinities 0.3 and 0.4 eV off on average, and up to 0.9 and 1.2; the surface energy is untested."}, "notes": ["The cut leaves half of one plane on each side, and a face that ends in a whole plane can have very different values.", "The cut breaks 11.9 Ba–P (3.32 to 3.64 Å) and 4.5 Ba–O (2.59 to 2.95 Å) bonds per nm², for the two new faces together.", "The slab is bare and stoichiometric. A learned potential (PET-OMat) chose its cut and starting positions, from which r²SCAN+rVV10 relaxed it, with its middle held. A reconstruction may have been missed.", "The remaining notes are on the crystal's structure and ground state.", "The gap in r²SCAN+rVV10 is typically 20 to 30% too narrow, by our tests."], "values": {"surface_energy_J_per_m2": 0.66, "ionisation_energy_eV": 3.07, "electron_affinity_eV": 1.87, "ionisation_energy_hse06_eV": 3.2, "electron_affinity_hse06_eV": 1.61, "gap_at_face_eV": 1.2, "tensile_surface_stress_averaged_over_directions_N_per_m": 0.1, "outer_atoms_move_out_from_slab_middle_A": {"O": -0.42}}, "structure": {"cell": {"a": 7.13, "b": 16.552, "c": 7.447}, "sites": [["Ba", "8e", 0.25, 0.0178, 0.25], ["Ba", "8f", 0, 0.1763, 0.9414], ["P", "8f", 0, 0.1351, 0.5214], ["O", "4a", 0, 0, 0]], "relaxed_in": "r²SCAN+rVV10", "starting_structure": "a calculated one from the Materials Project", "slab": {"atoms": 84, "thickness_A": 19.6, "surface_cell": {"a": 9.01, "b": 14.89, "gamma": 90.0}}}, "ground_state": {"method": "r²SCAN+rVV10", "program": "dft", "energy_above_hull_meV_per_atom": 0, "magnetic_order": "none"}, "notes_on_the_results": {"notes": ["Another cut of this face gives 0.75 J/m²."]}, "run_times": {"this_property": ["The learned potential PET-OMat, first guess at the structure, which DFT may not use (14 atoms): 8 s on 4 vCPUs (Intel Xeon).", "The learned potential PET-OMat, screening and relaxations of candidate slabs, 4 runs (at most 128 atoms): from 38 s (1 face) to 4.9 min (13 faces) on 16 vCPUs (Intel Xeon), summing to 7.9 min.", "r²SCAN+rVV10 relaxation in a fixed cell, 8 runs (cell with vacuum): from 17 s (28 atoms, 9 k-points, 4 steps) to 97 s (84 atoms, 4 k-points, 5 steps) on 16 vCPUs (AMD EPYC), summing to 6.2 min.", "r²SCAN+rVV10 single point, 8 runs: from 10 s (14 atoms, 3×3×3 k-mesh) to 41 s (28 atoms, 4 k-points, cell with vacuum) on 4 vCPUs (AMD EPYC), summing to 3.3 min.", "r²SCAN+rVV10 single point, 9 runs: from 16 s (28 atoms, 24 k-points) to 63 s (84 atoms, 6 k-points, cell with vacuum) on 16 vCPUs, summing to 4.7 min.", "r²SCAN+rVV10 single point with band energies, 4 runs (cell with vacuum): from 46 s (42 atoms, 16 k-points, bands at 16 k-points) to 2.4 min (84 atoms, 6 k-points, bands at 14 k-points) on 16 vCPUs (AMD EPYC), summing to 5.2 min.", "r²SCAN+rVV10 single point with band energies, 2 runs (14 atoms, bands at 1 k-point): 10 s (3×3×3 k-mesh) and 13 s (36 k-points) on 4 vCPUs (AMD EPYC).", "HSE06 single point with band energies (14 atoms, 36 k-points, bands at 1 k-point): 31 s on 16 vCPUs (AMD EPYC).", "HSE06 single point, 3 runs (28 atoms, cell with vacuum): from 6.5 min (9 k-points) to 12 min (4 k-points) on 16 vCPUs (AMD EPYC), summing to 25 min.", "HSE06 single point (56 atoms, 2 k-points, cell with vacuum): 28 min on 32 vCPUs (AMD EPYC).", "Together these used 28 vCPU-hours.", "These runs were for 4 cuts of its faces together."]}}